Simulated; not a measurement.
{"formula": "EuF3", "space_group": "Pnma", "property": "relaxed structure and ground state", "method": {"name": "r²SCANh", "program": "dft", "in_general": "The crystal is relaxed with density functional theory in a plane-wave PAW code, using r²SCANh, a hybrid of r²SCAN with a tenth of exact exchange, with spin. DFT starts from a learned potential's guess (PET-MAD or PET-OMat) where that lies near the starting structure, and from the starting structure too where the guess goes far. A few collinear magnetic orders are tried wherever a moment survives, and the relaxation keeps the starting symmetry unless such an order lowers it. All this is at 0 K, for perfectly ordered crystals, without zero-point energy, spin–orbit coupling, a Hubbard U or long-range dispersion forces. Here r²SCAN relaxes each crystal first and searches its magnetic orders. r²SCANh then relaxes it again on a coarser k-mesh, and its energy is corrected to the usual mesh by the change that r²SCAN shows between the two. That leaves an error of about 2 meV per atom in an insulator, and up to 20 in a metal. Where both functionals give a crystal no moments and a gap of over 0.15 eV, and r²SCAN shows that the coarser mesh displaces its structure, that is corrected in the same way."}, "notes": ["Eu's 4f electrons are in the valence. Functionals often place such levels poorly, and we haven't tested r²SCANh on them."], "caution": "Some of these results are doubtful; see the notes after them.", "values": {"volume_Å3_per_atom": 12.66, "density_g_per_cm3": 6.85, "formation_energy_eV_per_atom": -4.065, "band_gap_eV": 3.17, "least_direct_gap_eV": 3.21, "magnetic_order": "ferromagnetic", "net_spin_moment_μB_per_formula_unit": 6.0, "largest_atomic_spin_moment_μB": 5.9}, "structure": {"cell": {"a": 6.63, "b": 7, "c": 4.366}, "sites": [["Eu", "4c", 0.1328, 0.25, 0.065], ["F", "4c", 0.4816, 0.25, 0.9255], ["F", "8d", 0.1649, 0.5653, 0.8945]], "relaxed_in": "r²SCANh", "starting_structure": "a measured one from the Crystallography Open Database", "before_relaxation": {"space_group": "Pnma", "cell": {"a": 6.616, "b": 7.013, "c": 4.392}, "sites": [["Eu", "4c", 0.135, 0.25, 0.063], ["F", "4c", 0.478, 0.25, 0.924], ["F", "8d", 0.171, 0.565, 0.893]]}}, "measured": ["Measured at an unlisted temperature: a = 6.616 Å, b = 7.013 Å and c = 4.392 Å (Journal of Alloys and Compounds 347, 1, 2002; COD 1532444). The relaxed volume is 0.6% smaller. In the measured cell, the relaxed fractional coordinates put every atom within 0.05 Å of its measured place."], "notes_on_the_results": {"notes": ["Relaxed EuF₃: space group Pnma, 16 atoms in the primitive cell, 12.66 Å³ per atom, 6.85 g/cm³", "Neighbours: Eu has 9 F at 2.34 to 2.44 Å. F1 has 3 Eu (1 at 2.36, 1 at 2.39 and 1 at 2.44 Å). F2 has 3 Eu (1 at 2.34, 1 at 2.35 and 1 at 2.37 Å). The shortest Eu–Eu distance is 3.69 Å.", "Formation energy: −4.065 eV per atom, from distorted bcc Eu (space group Cmme, antiferromagnetic in the lowest state that our search found in r²SCANh) and F₂ molecules.", "A moment of about 6 μB marks Eu as trivalent, or nearly so. The real trivalent ion has no moment in its ground state, since its orbital moment, which is left out here, cancels its spin. Functionals also tend to put its one empty majority-spin 4f level too low, which can make a gap far too narrow.", "Magnetism: undecided, since r²SCANh can't rank its best parallel and opposed orders. The results here are for the one that is ferromagnetic, with a net moment of 6.00 μB per formula unit (μ₀M = 1.380 T). The moments within atomic spheres, whose radii are about 0.4 of each atom's shortest bond and so grow with it, are Eu 5.90 μB. r²SCAN searched the magnetic orders from 13 collinear starts, and its best with opposed spins was then relaxed in r²SCANh too. In r²SCANh that lies 0.2 meV per Eu above parallel spins, which is too little to rank them. In r²SCAN itself, the best order with opposed spins lies 0.8 meV per Eu above parallel spins.", "This order strains the crystal by up to 0.3% and shifts atoms by up to 0.02 Å, which is averaged out in the structure above. Before that averaging, Eu has 9 F at 2.32 to 2.44 Å.", "r²SCAN had relaxed the crystal to 12.72 Å³ per atom.", "Band gap (r²SCANh): 3.17 eV, indirect, from the zone-boundary point k = (0, 0.5, 0.5) to Γ. Both edges belong to the majority spin. The least direct gap within one spin is 3.21 eV, at the zone-boundary point k = (0, 0.5, 0.5). On this structure r²SCAN's gap is 0.76 eV, and its least direct gap within one spin is 0.80 eV. Here k is in the reciprocal axes of the conventional cell."], "on_the_method": {"caveats": ["A moment of about 6 μB marks Eu as trivalent, or nearly so. The real trivalent ion has no moment in its ground state, since its orbital moment, which is left out here, cancels its spin. Functionals also tend to put its one empty majority-spin 4f level too low, which can make a gap far too narrow."]}}, "run_times": {"this_calculation": ["r²SCAN single point (16 atoms, 48 k-points, spin-polarised): 48 s on 4 vCPUs (AMD EPYC).", "r²SCAN relaxation, 2 runs (16 atoms, 90 k-points, spin-polarised, 7 steps): 45 to 88 s each on 16 vCPUs (AMD EPYC).", "r²SCAN single point, 20 runs (spin-polarised): from 6 s to 40 s (both of those: 32 atoms, 36 k-points, light settings) on 16 vCPUs, summing to 6.3 min.", "r²SCAN single point, 8 runs (16 atoms, spin-polarised, light settings): from 12 s to 22 s (both of those: 60 k-points) on 4 vCPUs (AMD EPYC), summing to 2.2 min.", "r²SCAN relaxation, 4 runs (32 atoms, spin-polarised): from 30 s (48 k-points, 6 steps) to 78 s (90 k-points, 2 steps) on 16 vCPUs, summing to 3.7 min.", "r²SCANh single point, 2 runs (32 atoms, 3×3×3 k-mesh, spin-polarised): 51 to 96 s each on 32 vCPUs (AMD EPYC).", "r²SCANh single point (16 atoms, 40 k-points, spin-polarised): 30 s on 16 vCPUs (AMD EPYC).", "PBEsol+U single point, 4 runs (32 atoms, 9 k-points, spin-polarised): 10 to 19 s each on 4 vCPUs (AMD EPYC), summing to 56 s.", "PBEsol+U search for the lowest filling of the orbitals, 2 runs (32 atoms, 9 k-points, spin-polarised, light settings): 3.4 min each on 4 vCPUs (AMD EPYC).", "r²SCANh single point, 2 runs (32 atoms, 3×3×3 k-mesh, spin-polarised): 7.1 to 10 min each on 32 vCPUs (AMD EPYC).", "r²SCANh relaxation, 2 runs (32 atoms, 3×3×3 k-mesh, spin-polarised, 4 steps): 1.8 to 3.0 min each on 32 vCPUs (AMD EPYC).", "r²SCAN single point with band energies, 2 runs (16 atoms, 180 k-points, spin-polarised): 19 s (bands at 198 k-points) and 20 s (bands at 20 k-points) on 16 vCPUs (AMD EPYC).", "r²SCANh single point with band energies (16 atoms, 40 k-points, bands at 1 k-point, spin-polarised): 38 s on 16 vCPUs (AMD EPYC).", "Together these used 18 vCPU-hours."]}}